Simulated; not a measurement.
{"formula": "Mg3(PO4)2", "space_group": "P2_1/c", "property": "Seebeck coefficient against doping and temperature", "of": {"carriers": "electrons"}, "method": {"name": "Boltzmann equation at a constant relaxation time, on r²SCAN's bands with spin–orbit coupling", "program": "The DFT code and BoltzTraP2 26.3.1", "known_error": "In our only tests with gaps over 1 eV in r²SCAN, on three oxides and TiCoSb, whose gaps reach 2.2 eV, it fell short of all 14 measured coefficients, typically by a third. Our checks add no k-points between the lines that a note describes, so a value can occasionally be off by several times what they show, above all where many bands cross near an edge, as in a supercell."}, "notes": ["Each mass is that of one parabolic band with as many electrons and the same conductivity or Seebeck coefficient.", "The values without an axis are for grains of all orientations side by side. In so low a symmetry the axes are the conductivity's principal ones, which are found anew at each doping and temperature.", "While one sign of carrier conducts, the coefficient depends on how the relaxation time changes with energy, and not on its length. The second set of values has scattering in proportion to the density of states, which in doped crystals missed measurements by more, nearly always falling short, and sometimes had the wrong sign.", "The highest power factor is sought among the dopings of 10¹⁷ to 10²¹ per cm³ that give the coefficient the carriers' own sign, and leave the Fermi level within 0.5 eV of the gap.", "Doping only moves the Fermi level in the static crystal's bands, which is crude at 10²¹ per cm³. Phonon drag and polarons are left out, and whether the crystal can be so doped or so heated isn't calculated.", "The remaining notes are on the crystal's structure and ground state.", "The gap in r²SCAN is typically 20 to 30% too narrow, by our tests."], "caution": "Some of these results are doubtful; see the notes after them.", "values": {"net_doping_per_cm3": [1e+18, 1e+19, 1e+20, 1e+21], "seebeck_coefficient_microvolt_per_K": {"300 K": [-406, -215, -69, null], "600 K": [-496, -300, -126, null], "900 K": [-549, -352, -168, null]}, "seebeck_coefficient_with_scattering_by_density_of_states_microvolt_per_K": {"300 K": [-361, -174, -46, null], "600 K": [-450, -255, -90, null], "900 K": [-501, -305, -127, null]}, "seebeck_coefficient_by_axis_microvolt_per_K": {"best conducting": {"300 K": [-406, -215, -69, null], "600 K": [-496, -300, -126, null], "900 K": [-549, -352, -168, null]}, "second": {"300 K": [-406, -215, -69, null], "600 K": [-496, -300, -126, null], "900 K": [-549, -352, -168, null]}, "third": {"300 K": [-406, -215, -69, null], "600 K": [-496, -300, -126, null], "900 K": [-549, -352, -168, null]}}, "conductivity_over_relaxation_time_1e18_per_ohm_m_s": {"300 K": [0.055, 0.55, 5.3, null], "600 K": [0.054, 0.54, 5.2, null], "900 K": [0.053, 0.53, 5.2, null]}, "conductivity_over_relaxation_time_by_axis_1e18_per_ohm_m_s": {"best conducting": {"300 K": [0.056, 0.56, 5.4, null], "600 K": [0.055, 0.54, 5.3, null], "900 K": [0.053, 0.53, 5.2, null]}, "second": {"300 K": [0.055, 0.55, 5.3, null], "600 K": [0.054, 0.54, 5.2, null], "900 K": [0.053, 0.52, 5.1, null]}, "third": {"300 K": [0.054, 0.54, 5.2, null], "600 K": [0.053, 0.53, 5.2, null], "900 K": [0.052, 0.52, 5.1, null]}}, "fermi_level_above_the_conduction_band_bottom_eV": {"300 K": [-0.06, 0.01, 0.15, null], "600 K": [-0.17, -0.04, 0.13, null], "900 K": [-0.3, -0.12, 0.11, null]}, "conductivity_mass_in_electron_masses": {"300 K": [0.51, 0.52, 0.53, null], "600 K": [0.52, 0.53, 0.54, null], "900 K": [0.54, 0.54, 0.55, null]}, "seebeck_mass_in_electron_masses": {"300 K": [0.51, 0.51, 0.51, null], "600 K": [0.51, 0.51, 0.52, null], "900 K": [0.51, 0.51, 0.52, null]}, "highest_power_factor_over_relaxation_time_1e10_W_per_m_K2_s": {"300 K": 3.0, "600 K": 8.3, "900 K": 15}, "doping_at_that_power_factor_per_cm3": {"300 K": 3e+19, "600 K": 9e+19, "900 K": 2e+20}, "seebeck_coefficient_at_that_power_factor_microvolt_per_K": {"300 K": -132, "600 K": -133, "900 K": -134}, "gap_of_these_bands_eV": 5.94}, "structure": {"cell": {"a": 5.085, "b": 8.208, "c": 8.847, "beta": 120.93}, "sites": [["Mg", "2a", 0, 0, 0], ["Mg", "4e", 0.0119, 0.1435, 0.6077], ["P", "4e", 0.3364, 0.6952, 0.3011], ["O", "4e", 0.1825, 0.6354, 0.7395], ["O", "4e", 0.1922, 0.5753, 0.145], ["O", "4e", 0.26, 0.6449, 0.4417], ["O", "4e", 0.3172, 0.1988, 0.1233]], "relaxed_in": "r²SCAN", "starting_structure": "a measured one from the Crystallography Open Database"}, "ground_state": {"method": "r²SCAN", "program": "dft", "energy_above_hull_meV_per_atom": 0, "magnetic_order": "none"}, "notes_on_the_results": {"notes": ["The bands have a gap of 5.94 eV, against a gap of 5.94 eV without spin–orbit coupling.", "Within 0.3 eV of their bottom, the conduction bands have minima at Γ (one valley).", "The sums count the calculated bands' states within 1.2 eV of the band edges, with BoltzTraP2's limit on the Fermi function's argument (fd._FD_XMAX) set to 60. For the second set, our script finds the mean squared velocity at each energy in bins of 0.005 meV, on up to eight randomly shifted k-meshes.", "BoltzTraP2 interpolated the bands from 521 k-points that symmetry leaves distinct, and misses further points near the edges by about 1 meV. The crystal's lattice planes lie up to 8.2 Å apart, so each k-point near a band edge was put on a line of 16 across the zone, at right angles to those planes. As a check, the sums were repeated with lines of half as many, and with a Fourier series that is smoother from one line to the next, each time with other random shifts. That changes the given tables of Seebeck coefficients and conductivities by 5% or less, with a coefficient's size taken as at least 86 μV/K and at most 500.", "A null Seebeck coefficient at one doping is where the Fermi level would lie over 0.5 eV beyond the gap, which wasn't calculated."]}, "run_times": {"this_property": ["r²SCAN+SOC single point with band energies, 5 runs (26 atoms, 36 k-points): from 34 s (bands at 48 k-points) to 3.7 min (bands at 182 k-points) on 16 vCPUs, summing to 8.8 min.", "BoltzTraP2, band interpolation and Boltzmann transport, 3 runs (26 atoms, 14 bands): from 13 s to 21 s (both of those: 521 irreducible k-points) on 4 vCPUs (AMD EPYC), summing to 51 s.", "BoltzTraP2, band interpolation and search for valleys (26 atoms, 14 bands, 163 irreducible k-points): 3 s on 4 vCPUs (Intel Xeon).", "Together these used 2.4 vCPU-hours."]}}